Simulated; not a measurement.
{"formula": "Sr2Pt4Sn3As", "space_group": "P-4m2", "property": "plasma frequency and Fermi velocity", "method": {"name": "r²SCAN", "program": "The DFT code and BoltzTraP2 26.3.1", "known_error": "In our tests on 28 metals, its plasma frequencies missed the measured ones by 13% in the median and were mostly too high, most of all in the magnets Fe and FeSn, at 1.7 and 2.6 times the measured."}, "notes": ["BoltzTraP2 interpolated the bands from 594 irreducible k-points. The sums over the Fermi surface are at 300 K, without spin–orbit coupling. The plasma frequency is Drude's, unscreened. All electrons are taken to have one mean free path λ, which isn't calculated. Correlations that make electrons heavier are left out."], "values": {"plasma_frequency_eV": 4.37, "rms_fermi_velocity_1e5_m_per_s": 6.28, "resistivity_times_mean_free_path_1e-16_ohm_m2": 16.7, "lowest_plasma_frequency_eV": 2.13, "highest_plasma_frequency_eV": 5.14, "resistivity_times_mean_free_path_along_best_axis_1e-16_ohm_m2": 12.0, "resistivity_times_mean_free_path_along_worst_axis_1e-16_ohm_m2": 79.5}, "structure": {"cell": {"a": 4.674, "c": 10.34}, "sites": [["Sr", "2g", 0, 0.5, 0.253], ["Pt", "1a", 0, 0, 0], ["Pt", "1b", 0.5, 0.5, 0], ["Pt", "2g", 0, 0.5, 0.6173], ["Sn", "1c", 0.5, 0.5, 0.5], ["Sn", "2g", 0, 0.5, 0.8747], ["As", "1d", 0, 0, 0.5]], "relaxed_in": "r²SCAN", "starting_structure": "a calculated one from the Alexandria database"}, "ground_state": {"method": "r²SCAN", "program": "dft", "energy_above_hull_meV_per_atom": 82, "magnetic_order": "none"}, "notes_on_the_results": {"notes": ["The plasma frequency is 5.14 eV in the ab plane and 2.13 along c, with a root mean square of 4.37. On their own k-mesh, these sums have 0.42 states per eV and atom at the Fermi level.", "The resistivity times λ is 12.0 × 10⁻¹⁶ Ω m² in the ab plane and 79.5 along c, with a harmonic mean of 16.7."]}, "run_times": {"this_property": ["r²SCAN single point with band energies (10 atoms, 196 k-points, bands at 40 k-points): 39 s on 4 vCPUs (AMD EPYC).", "r²SCAN single point with band energies, 6 runs (10 atoms, 196 k-points): from 15 s (bands at 105 k-points) to 48 s (bands at 320 k-points) on 16 vCPUs, summing to 3.2 min.", "BoltzTraP2, band interpolation and Boltzmann transport, 4 runs (10 atoms, 6 bands): from 7 s (40 irreducible k-points) to 9 s (594 irreducible k-points) on 4 vCPUs (Intel Xeon), summing to 31 s.", "Together these used 56 vCPU-minutes."]}}